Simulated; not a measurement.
{"material": "BiI₃ on GeSe", "family": "stacked monolayers of unlike semiconductors", "design": {"first": "GeSe", "second": "BiI3"}, "what": "The band offsets of one monolayer on another. The barrier for an electron is the second sheet's conduction edge less the first's, and for a hole the first's valence edge less the second's. Where a sheet's two faces are of different elements, the one named last faces the other sheet. A polar sheet's free structure may be given either way up. No sheet's stability was tested. Structures are Cartesian, in Å.", "method": "Each free sheet is relaxed in r²SCAN+rVV10 within its structure type, after a rough relaxation in PBEsol. Its band edges against the vacuum are HSE06's, with r²SCAN's shift by spin–orbit coupling. A slightly strained common cell, relaxed in r²SCAN+rVV10, adds the dipole that joining makes. It stands for a twisted or incommensurate stack, on which the spacing and binding depend. The sheets' mixing of states and screening of each other are left out, as are excitons, and an alloy is one ordered cell. All is in VASP, without spin polarisation.", "check_against_measurements": {"summary": "No barrier for electrons was scored against a measurement in this family. Five between dichalcogenides of Mo, W or Pt were missed by 0.07 eV on average (Baranowski 2017, Li 2021, Catanzaro 2023, Zhao 2024, Zhang 2025). The one that was found for another sheet, from MoS₂ into BN, is converted from two measurements for holes that disagree (Xing 2020, Huberich 2026), and the calculation is 1.3 eV under their mean. The barrier for holes failed its check, mostly through doubtful measurements that it missed by up to 2.8 eV, as from WSe₂ into SnS₂ (Zribi 2019). It was 0.4 to 0.5 eV too small into BN from three dichalcogenides (Ulstrup 2019, Sushko 2020, Magorrian 2022), and 0.4 too large from MoSe₂ into PbI₂ (Xiao 2020). From WS₂ into GaS it is 0.97 eV, against 0.58 for stoichiometric GaS and 0.92 for a sulphur-poor film (Lu 2021). The least change below is a guess from those misses. No binding energy was checked.", "properties": {"barrier for electrons": {"bar": "unchecked", "least_change_taken_as_resolved": "0.6 eV"}}, "failed": {"barrier for holes": "an error in a change of 1.12 eV, against a bar of 0.35 and 1.07 for predicting no change, mostly through three doubtful measurements among nine"}}, "first": {"name": "GeSe", "formula": "GeSe", "structure_type": "puckered, like black phosphorus", "edges_against_the_facing_vacuum_eV": {"r2SCAN": {"valence": -4.908, "conduction": -3.314}, "HSE06": {"valence": -5.065, "conduction": -3.193}, "HSE06_with_spin_orbit_shift": {"valence": -5.048, "conduction": -3.229}}, "edges_in_this_cell's_zone": ["0.55 Å⁻¹ from Γ", "0.65 Å⁻¹ from Γ"], "gap_eV": 1.819, "least_direct_gap_eV": 2.076, "vacuum_rise_from_far_to_facing_side_eV": -0.0, "before_relaxing": {"symbols": ["Ge", "Se", "Ge", "Se"], "cell": [[3.96, 0.0, 0.0], [0.0, 4.368, 0.0], [0.0, 0.0, 16.544]], "positions": [[0.0, 0.17472, 9.544], [1.98, 2.00928, 9.544], [1.98, 2.35872, 7.0], [0.0, -0.17472, 7.0]]}, "relaxed": {"symbols": ["Ge", "Se", "Ge", "Se"], "cell": [[3.786147, 0.0, 0.0], [0.0, 4.580577, 0.0], [0.0, 0.0, 16.58345]], "positions": [[0.0, 0.279277, 9.58345], [1.893074, 2.011011, 9.462981], [1.893074, 2.569566, 7.0], [0.0, 4.3013, 7.120468]]}}, "second": {"name": "BiI3", "formula": "BiI3", "structure_type": "a honeycomb of octahedra, like BiI₃", "edges_against_the_facing_vacuum_eV": {"r2SCAN": {"valence": -6.757, "conduction": -3.831}, "HSE06": {"valence": -7.041, "conduction": -3.775}, "HSE06_with_spin_orbit_shift": {"valence": -6.792, "conduction": -4.628}}, "edges_in_this_cell's_zone": ["0.28 Å⁻¹ from Γ", "Γ"], "gap_eV": 2.164, "least_direct_gap_eV": 2.33, "vacuum_rise_from_far_to_facing_side_eV": -0.0, "before_relaxing": {"symbols": ["I", "I", "I", "Bi", "I", "I", "Bi", "I"], "cell": [[7.455266, 0.0, 0.0], [-3.727633, 6.45645, 0.0], [0.0, 0.0, 17.396724]], "positions": [[1.242544, 2.15215, 7.0], [2.485089, 0.0, 10.396724], [4.970178, -0.0, 7.0], [0.0, 4.3043, 8.698362], [2.485089, 4.3043, 10.396724], [-2.485089, 4.3043, 7.0], [3.727633, 2.15215, 8.698362], [-1.242544, 2.15215, 10.396724]]}, "relaxed": {"symbols": ["I", "I", "I", "Bi", "I", "I", "Bi", "I"], "cell": [[7.569155, 0.0, 0.0], [-3.784578, 6.555081, 0.0], [0.0, 0.0, 17.616638]], "positions": [[1.27976, 2.216609, 7.0], [2.559519, 0.0, 10.616638], [5.009636, 0.0, 7.0], [0.0, 4.370054, 8.808319], [2.504818, 4.338472, 10.616638], [-2.504818, 4.338472, 7.0], [3.784578, 2.185027, 8.808319], [-1.27976, 2.216609, 10.616638]]}}, "alignment": "type II, with electrons in BiI₃ and holes in GeSe, 0.37 eV apart", "barriers_from_first_into_second_eV": {"electron": -1.444, "hole": 1.789}, "stack": {"principal_strains": [[0.0201, -0.0144], [0.015, -0.019]], "spacing_A": 3.51, "rigid_binding_meV_per_A2": 13.66, "rise_of_second_sheet_by_the_dipole_eV": -0.045, "before_relaxing": {"symbols": ["Ge", "Se", "Ge", "Se", "Ge", "Se", "Ge", "Se", "Ge", "Se", "Ge", "Se", "Ge", "Se", "Ge", "Se", "Ge", "Se", "Ge", "Se", "Ge", "Se", "Ge", "Se", "Ge", "Se", "Ge", "Se", "Ge", "Se", "Ge", "Se", "Ge", "Se", "Ge", "Se", "Ge", "Se", "Ge", "Se", "Ge", "Se", "Ge", "Se", "Ge", "Se", "Ge", "Se", "Ge", "Se", "Ge", "Se", "Ge", "Se", "Ge", "Se", "Ge", "Se", "Ge", "Se", "Ge", "Se", "Ge", "Se", "Ge", "Se", "Ge", "Se", "I", "I", "I", "Bi", "I", "I", "Bi", "I", "I", "I", "I", "Bi", "I", "I", "Bi", "I", "I", "I", "I", "Bi", "I", "I", "Bi", "I", "I", "I", "I", "Bi", "I", "I", "Bi", "I", "I", "I", "I", "Bi", "I", "I", "Bi", "I", "I", "I", "I", "Bi", "I", "I", "Bi", "I"], "cell": [[14.867908, 0.0, 0.0], [3.477992, 19.937975, 0.0], [0.0, 0.0, 24.097088]], "positions": [[15.488848, 17.37781, 9.58345], [15.062926, 14.874796, 9.462981], [15.41467, 14.445754, 7.0], [3.153765, 14.288385, 7.120468], [9.571356, 18.550632, 9.58345], [9.145434, 16.047618, 9.462981], [9.497178, 15.618577, 7.0], [12.10418, 15.461207, 7.120468], [12.455924, 15.032166, 9.58345], [12.030002, 12.529152, 9.462981], [12.381746, 12.10011, 7.0], [14.988748, 11.942741, 7.120468], [15.340492, 11.5137, 9.58345], [14.91457, 9.010686, 9.462981], [15.266313, 8.581644, 7.0], [3.005408, 8.424275, 7.120468], [6.538432, 16.204988, 9.58345], [6.11251, 13.701974, 9.462981], [6.464254, 13.272932, 7.0], [9.071256, 13.115563, 7.120468], [9.423, 12.686522, 9.58345], [8.997078, 10.183508, 9.462981], [9.348822, 9.754466, 7.0], [11.955824, 9.597097, 7.120468], [12.307568, 9.168056, 9.58345], [11.881646, 6.665042, 9.462981], [12.233389, 6.236, 7.0], [14.840392, 6.07863, 7.120468], [15.192135, 5.64959, 9.58345], [14.766214, 3.146575, 9.462981], [15.117957, 2.717534, 7.0], [2.857052, 2.560164, 7.120468], [3.505508, 13.859344, 9.58345], [3.079586, 11.35633, 9.462981], [3.43133, 10.927288, 7.0], [6.038332, 10.769919, 7.120468], [6.390076, 10.340878, 9.58345], [5.964154, 7.837864, 9.462981], [6.315898, 7.408822, 7.0], [8.9229, 7.251452, 7.120468], [9.274644, 6.822412, 9.58345], [8.848722, 4.319397, 9.462981], [9.200465, 3.890356, 7.0], [11.807468, 3.732986, 7.120468], [12.159212, 3.303946, 9.58345], [11.73329, 0.800931, 9.462981], [12.085033, 0.37189, 7.0], [14.692036, 0.21452, 7.120468], [3.357152, 7.995234, 9.58345], [2.93123, 5.49222, 9.462981], [3.282974, 5.063178, 7.0], [5.889976, 4.905808, 7.120468], [6.24172, 4.476768, 9.58345], [5.815798, 1.973753, 9.462981], [6.167541, 1.544712, 7.0], [8.774544, 1.387342, 7.120468], [9.126288, 0.958302, 9.58345], [12.178358, 18.393262, 9.462981], [12.530102, 17.964221, 7.0], [15.137104, 17.806851, 7.120468], [3.208796, 2.131124, 9.58345], [6.260866, 19.566084, 9.462981], [6.61261, 19.137043, 7.0], [9.219613, 18.979673, 7.120468], [3.653864, 19.723454, 9.58345], [3.227942, 17.22044, 9.462981], [3.579686, 16.791399, 7.0], [6.186689, 16.634029, 7.120468], [12.504783, 13.461983, 17.097088], [13.734747, 15.709333, 13.48045], [12.505784, 17.860624, 17.097088], [11.328161, 11.246653, 15.288769], [10.098431, 13.461984, 13.48045], [12.611232, 9.063342, 17.097088], [11.275054, 15.677314, 15.288769], [13.788622, 11.214632, 13.48045], [8.867468, 6.815992, 17.097088], [10.097431, 9.063342, 13.48045], [8.868469, 11.214633, 17.097088], [7.690846, 4.600661, 15.288769], [6.461116, 6.815992, 13.48045], [8.973917, 2.417351, 17.097088], [7.637738, 9.031323, 15.288769], [10.151307, 4.568641, 13.48045], [5.230153, 0.17, 17.097088], [6.460116, 2.41735, 13.48045], [5.231153, 4.568641, 17.097088], [7.531523, 17.892644, 15.288769], [2.823801, 0.17, 13.48045], [8.814594, 15.709334, 17.097088], [4.000423, 2.385331, 15.288769], [9.991983, 17.860624, 13.48045], [5.07083, 13.461983, 17.097088], [6.300793, 15.709333, 13.48045], [5.07183, 17.860624, 17.097088], [3.894207, 11.246653, 15.288769], [2.664478, 13.461984, 13.48045], [5.177278, 9.063342, 17.097088], [3.8411, 15.677314, 15.288769], [6.354668, 11.214632, 13.48045], [16.301422, 6.815992, 17.097088], [2.663477, 9.063342, 13.48045], [16.302423, 11.214633, 17.097088], [15.1248, 4.600661, 15.288769], [13.89507, 6.815992, 13.48045], [1.539963, 2.417351, 17.097088], [15.071692, 9.031323, 15.288769], [2.717353, 4.568641, 13.48045], [12.664107, 0.17, 17.097088], [13.89407, 2.41735, 13.48045], [12.665107, 4.568641, 17.097088], [14.965477, 17.892644, 15.288769], [10.257755, 0.17, 13.48045], [16.248547, 15.709334, 17.097088], [11.434377, 2.385331, 15.288769], [17.425937, 17.860624, 13.48045]]}, "relaxed": {"symbols": ["Ge", "Se", "Ge", "Se", "Ge", "Se", "Ge", "Se", "Ge", "Se", "Ge", "Se", "Ge", "Se", "Ge", "Se", "Ge", "Se", "Ge", "Se", "Ge", "Se", "Ge", "Se", "Ge", "Se", "Ge", "Se", "Ge", "Se", "Ge", "Se", "Ge", "Se", "Ge", "Se", "Ge", "Se", "Ge", "Se", "Ge", "Se", "Ge", "Se", "Ge", "Se", "Ge", "Se", "Ge", "Se", "Ge", "Se", "Ge", "Se", "Ge", "Se", "Ge", "Se", "Ge", "Se", "Ge", "Se", "Ge", "Se", "Ge", "Se", "Ge", "Se", "I", "I", "I", "Bi", "I", "I", "Bi", "I", "I", "I", "I", "Bi", "I", "I", "Bi", "I", "I", "I", "I", "Bi", "I", "I", "Bi", "I", "I", "I", "I", "Bi", "I", "I", "Bi", "I", "I", "I", "I", "Bi", "I", "I", "Bi", "I", "I", "I", "I", "Bi", "I", "I", "Bi", "I"], "cell": [[14.867908, 0.0, 0.0], [3.477992, 19.937975, 0.0], [0.0, 0.0, 23.781976]], "positions": [[15.513843, 17.38436, 9.637751], [15.049282, 14.860923, 9.513917], [15.419133, 14.455113, 7.037392], [3.135997, 14.279546, 7.121733], [9.587633, 18.568511, 9.621768], [9.13184, 16.034647, 9.519487], [9.497974, 15.636022, 7.046187], [12.087762, 15.451441, 7.152964], [12.450118, 15.051164, 9.625875], [12.015121, 12.516442, 9.516298], [12.392483, 12.114896, 7.044122], [14.97281, 11.929397, 7.162183], [15.36503, 11.517466, 9.632452], [14.915828, 8.990445, 9.522863], [15.281735, 8.602665, 7.042359], [2.994909, 8.417544, 7.140731], [6.537146, 16.232696, 9.582652], [6.09862, 13.690071, 9.525296], [6.469762, 13.2942, 7.046664], [9.053172, 13.109584, 7.144655], [9.427852, 12.690788, 9.61591], [8.985255, 10.164719, 9.489185], [9.369472, 9.76538, 7.024479], [11.947927, 9.588347, 7.16804], [12.331039, 9.176402, 9.639613], [11.867069, 6.649438, 9.520079], [12.233295, 6.245684, 7.042651], [14.819047, 6.07773, 7.149566], [15.198576, 5.6638, 9.616303], [14.758268, 3.136136, 9.477661], [15.12714, 2.725556, 7.015172], [2.838818, 2.555638, 7.164282], [3.511162, 13.882916, 9.602295], [3.082845, 11.342782, 9.513328], [3.447863, 10.943536, 7.030567], [6.027184, 10.764314, 7.104139], [6.398777, 10.362828, 9.572975], [5.956157, 7.82767, 9.487811], [6.332208, 7.417061, 7.0234], [8.911476, 7.242126, 7.169344], [9.278908, 6.842851, 9.642364], [8.82047, 4.312016, 9.492801], [9.200269, 3.906047, 7.023899], [11.783665, 3.725253, 7.167514], [12.169301, 3.315358, 9.638134], [11.730724, 0.789742, 9.496837], [12.101884, 0.389664, 7.026914], [14.680162, 0.202015, 7.16996], [3.377894, 8.003368, 9.605997], [2.921185, 5.480527, 9.483954], [3.286812, 5.078533, 7.021085], [5.868442, 4.897899, 7.166872], [6.239026, 4.479505, 9.637275], [5.795006, 1.951288, 9.471339], [6.181345, 1.546726, 7.007745], [8.760972, 1.378598, 7.166222], [9.146932, 0.967321, 9.63685], [12.175466, 18.375619, 9.527708], [12.544444, 17.973534, 7.049812], [15.126819, 17.799404, 7.167753], [3.216474, 2.140469, 9.631478], [6.257697, 19.542912, 9.463607], [6.635564, 19.141105, 7.0], [9.215132, 18.961257, 7.142007], [3.681178, 19.717319, 9.634338], [3.235229, 17.194119, 9.481846], [3.590694, 16.810092, 7.010425], [6.174582, 16.617627, 7.103216], [12.510647, 13.474482, 16.759558], [13.76222, 15.733362, 13.121333], [12.480489, 17.844697, 16.781976], [11.336855, 11.259182, 14.946337], [10.102651, 13.457445, 13.128653], [12.570614, 9.089103, 16.768604], [11.275856, 15.660261, 14.955174], [13.82036, 11.185553, 13.106431], [8.873215, 6.839318, 16.766475], [10.130868, 9.072631, 13.12346], [8.844977, 11.196459, 16.770158], [7.703603, 4.617516, 14.953889], [6.477069, 6.784284, 13.127095], [8.936295, 2.435394, 16.776511], [7.639838, 9.006532, 14.951037], [10.200904, 4.544425, 13.127737], [5.237049, 0.1809, 16.762934], [6.495009, 2.445133, 13.130374], [5.210914, 4.558953, 16.778845], [7.542207, 17.911036, 14.960309], [2.825423, 0.167772, 13.152465], [8.776061, 15.731514, 16.770245], [3.994697, 2.378089, 14.961615], [10.040037, 17.838907, 13.133916], [5.070654, 13.48239, 16.763921], [6.328437, 15.706423, 13.147321], [5.04808, 17.842042, 16.772607], [3.893747, 11.254856, 14.961093], [2.648108, 13.435808, 13.14773], [5.140725, 9.081922, 16.769393], [3.82607, 15.657865, 14.962872], [6.398452, 11.204042, 13.145431], [1.432871, 6.829668, 16.754364], [2.678659, 9.092234, 13.112989], [16.275458, 11.199121, 16.777543], [15.12803, 4.617552, 14.94898], [13.891883, 6.808044, 13.132973], [1.500107, 2.441682, 16.76911], [15.061993, 9.017725, 14.945517], [2.749372, 4.533219, 13.127059], [12.669846, 0.186694, 16.764542], [13.90681, 2.423491, 13.124788], [12.639315, 4.549355, 16.774371], [14.968382, 17.916991, 14.959138], [10.245253, 0.144194, 13.141626], [16.208129, 15.727746, 16.774519], [11.424817, 2.370793, 14.953885], [17.457344, 17.849619, 13.142704]]}}, "run_times": ["r²SCAN+rVV10 relaxation of a free sheet in VASP, on 8×8 k-points (4 atoms): 1,366 s on 16 vCPUs (AMD EPYC).", "r²SCAN and HSE06 bands of a free sheet in VASP, on 12×10 k-points (4 atoms): 320 s on 16 vCPUs (AMD EPYC).", "r²SCAN bands of a free sheet with spin–orbit coupling in VASP, on 36×30 k-points (4 atoms): 1,749 s on 16 vCPUs (AMD EPYC).", "r²SCAN+rVV10 relaxation of a free sheet in VASP, on 5×5 k-points (8 atoms): 1,596 s on 16 vCPUs (Intel Xeon).", "r²SCAN and HSE06 bands of a free sheet in VASP, on 6×6 k-points (8 atoms): 216 s on 60 vCPUs (AMD EPYC).", "r²SCAN bands of a free sheet with spin–orbit coupling in VASP, on 6×6 k-points (8 atoms): 369 s on 60 vCPUs (Intel Xeon).", "r²SCAN+rVV10 search for the stack's spacing in VASP, on 2×1 k-points (116 atoms): 10,765 s on 60 vCPUs (AMD EPYC).", "r²SCAN+rVV10 relaxation of the stack in VASP, on 2×1 k-points, 2 runs (116 atoms): 1,547 to 2,909 s each on 60 vCPUs (Intel Xeon).", "r²SCAN+rVV10 energy and dipole of the stack in VASP, on 2×1 k-points (116 atoms): 1,113 s on 60 vCPUs (AMD EPYC).", "r²SCAN+rVV10 energy and dipole of the stack's lower sheet in VASP, on 2×1 k-points (68 atoms): 1,062 s on 60 vCPUs (AMD EPYC).", "r²SCAN+rVV10 energy and dipole of the stack's upper sheet in VASP, on 2×1 k-points (48 atoms): 726 s on 60 vCPUs (AMD EPYC)."]}